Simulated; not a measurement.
{"formula": "ZnAs", "space_group": "Pbca", "property": "point defect", "of": {"defect": "O on As's site"}, "method": {"name": "HSE06 supercell at one k-point, with the atoms held where r²SCAN left them after a search in PBEsol, and corrected for its size", "program": "VASP 6.6.1, with our DFT code for the band gap and the permittivities, our DFT code for the step to the valence-band top, and pydefect 0.10.1 for the correction", "known_error": "Twenty donors' levels were 0.13 eV from measured ones on average, but the eight deeper than 0.1 eV were 0.3 off and the worst 1.2. Any check of this hybrid's levels against measurement, here or in the notes, used r²SCAN's step from the supercell's highest filled level to the valence-band top. None was repeated with the hybrid's own step, which is used here. That step is calculated in our DFT code, and is taken to be the same in VASP."}, "notes": ["Charges from +1 to −1 were calculated, in a supercell of 64 atoms whose images lie 11.4 Å apart. There, at one mean-value k-point, away from Γ, VASP relaxed twelve defect structures with PBEsol, and then, with r²SCAN, the best at each charge that the defect held. A relaxation stops, often at its first step in the second functional, once it is predicted to gain under 4 meV more in the first or 8 meV in the second, and that gain is counted. One that runs out of steps may have up to 50 meV left. The size correction (after Kumagai and Oba) uses a static permittivity of 21 to 25 by axis.", "Only the nearest neighbours are listed, so longer bonds may be left out."], "values": {"host_band_gap_eV": 0.9, "stable_charges": [1, -1], "transition_levels": [{"charges": "+1/-1", "above_valence_band_eV": 0.39, "below_conduction_band_eV": 0.52}]}, "structure": {"cell": {"a": 5.676, "b": 7.24, "c": 7.563}, "sites": [["Zn", "8c", 0.0361, 0.1149, 0.1333], ["As", "8c", 0.1367, 0.5738, 0.8991]], "relaxed_in": "r²SCAN", "starting_structure": "a measured one from the Crystallography Open Database"}, "ground_state": {"method": "r²SCAN", "program": "our DFT code", "energy_above_hull_meV_per_atom": 23, "magnetic_order": "none"}, "notes_on_the_results": {"notes": ["VASP then ran HSE06 on three of the defect's structures and on the perfect cell, with the atoms held. Those are the states that were stable in r²SCAN or might become so, and the hybrid hasn't tested any other charge. The valence-band top is the perfect cell's highest level, moved by HSE06's own step from its k-point to the true top, and the gap of 0.9 eV is HSE06's by our DFT code. The step from the perfect cell's highest filled level to the valence-band top is 0.57 eV, by two HSE06 runs in our DFT code on r²SCAN's structures: the perfect supercell at its one k-point, and the crystal's own cell on a k-mesh. Having only one k-point shifts that level, usually downwards through the exact exchange, and counting the step from it cancels that error.", "As the Fermi level rises through the gap, the defect's charge goes from +1 to −1. (+1/−1) lies 0.39 eV above the valence-band top and 0.52 eV below the conduction-band bottom. It takes more than one electron at once (negative U), and there the charge 0 lies 0.38 eV higher by a hydrogen-like estimate.", "Counting from the valence-band top, the study from r²SCAN's energies, in the same gap, has (+1/−1) at 0.27 eV.", "At a charge of +1, it has 1 As at 1.89 Å and 2 Zn at 2.04 to 2.08 Å, where As had 1 As at 2.43 Å and 4 Zn at 2.47 to 2.66 Å (of which 2 Zn are now 3.31 to 3.61 Å away), and lies 0.5 Å off the site. At a charge of −1, it has 3 Zn at 1.90 to 1.98 Å, where As had 1 As at 2.43 Å and 4 Zn at 2.47 to 2.66 Å (of which 2 Zn are now 3.26 to 3.80 Å away and 1 As is now 3.07 Å away), and lies 1.2 Å off the site.", "The remaining notes are on the crystal's structure and ground state.", "At its size, the gap in r²SCAN is typically 20 to 40% too narrow, by our tests, and can be under half the real one."]}, "run_times": {"this_property": ["Our DFT code, r²SCAN single point (16 atoms, 36 k-points): 6 s on 4 vCPUs (Intel Xeon 6975P-C).", "Our DFT code, HSE06 single point with band energies (16 atoms, 54 k-points, bands at 7 k-points): 4.7 min on 16 vCPUs (AMD EPYC).", "Our DFT code, r²SCAN single point with band energies (16 atoms, 64 k-points, bands at 4 k-points): 10 s on 4 vCPUs (Intel Xeon 6975P-C).", "Our DFT code, r²SCAN DFPT Γ-point phonons, permittivity and Born charges with their ground state (16 atoms, 72 k-points, 336-point k-mesh for the density and further k-points of its own for the field's response): 9 s on one H100 GPU.", "pydefect, finite-size charge corrections, 13 runs: 2 to 3 s each on 4 vCPUs (AMD EPYC), summing to 35 s.", "Our DFT code, HSE06 single point of the perfect supercell for the step to the valence-band top (64 atoms, 1 k-point): 39 s on 16 vCPUs (Intel Xeon).", "Our DFT code, HSE06 single point with band edges for the step to the valence-band top (16 atoms, 80 k-points): 18 s on 16 vCPUs (Intel Xeon).", "Its runs, timed or not, include those on the perfect crystal, and the semilocal search for the defect's structures."]}}